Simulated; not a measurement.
{"formula": "C22H18", "space_group": "P-1", "property": "relaxed structure and formation energy", "method": {"name": "r²SCAN+rVV10", "program": "dft", "known_error": "On molecular and organic crystals with hydrogen in our tests, none with a Hubbard U, it put 14 formation energies 0.1 eV per atom below their measured enthalpies, and made volumes 5% too small, on average. Its competing phases and elements may have used any of our builds. Put on one zero, their energies agreed within 0.13 meV per atom in nine of ten, but about one magnetic run in fifty ended in another state."}, "notes": ["The hull is built from a list of measured and predicted phases of these elements, in the same method. Most of those were relaxed by a learned potential and then loosely by DFT, which in a few left the potential's cell as it was.", "The formation energy leaves out zero-point energy, which matters with so much hydrogen.", "The cohesive energy is relative to free atoms, and not to free molecules.", "An organic compound can lie far above the hull and still keep, since its bonds change only over high barriers.", "The groups are judged by their atoms' distances, and leave out bonds to metals.", "A label such as C1 counts that element's sites, in the structure's order.", "The formation energy is relative to graphite and H₂ molecules.", "Our list of phases has no other structure of this formula, so none was compared.", "In a crystal of molecules, the gap in r²SCAN+rVV10 was typically 35 to 45% narrower than by G₀W₀ in our tests."], "values": {"formation_energy_eV_per_atom": 0.276, "energy_above_hull_meV_per_atom": 421, "cohesive_energy_eV_per_atom": 5.02, "band_gap_eV": 3.68, "gap_is_direct": false, "least_direct_gap_eV": 3.73, "density_g_per_cm3": 1.44, "volume_Å3_per_atom": 8.16, "magnetic_order": "none", "covalent_groups_of_non_metals_per_formula_unit": {"C22H18": 1}, "dimensions_of_bonding": 0, "is_polar": false, "nearest_neighbours_Å": {"C–H": 1.08, "C–C": 1.39}, "neighbours": {"C1, C2, C3, C8, C9, C10 and C11": "1 H at 1.09 Å and 3 C at 1.56 to 1.59 Å", "C4": "3 C (2 at 1.40 and 1 at 1.47 Å)", "C5 and C7": "1 H at 1.08 to 1.09 Å and 2 C at 1.39 to 1.40 Å (C–C–C 121°)", "C6": "4 C (1 at 1.47, 2 at 1.57 and 1 at 1.59 Å)", "H1, H2, H3, H4, H5, H6, H7, H8 and H9": "1 C at 1.08 to 1.09 Å"}, "lowest_mixture_of_other_formulas": [{"formula": "CH4", "space_group": "I-43m", "share_of_atoms": 0.562, "formation_energy_eV_per_atom": -0.258, "structure_is_from": "the Materials Project"}, {"formula": "C", "share_of_atoms": 0.438}], "energy_above_that_mixture_meV_per_atom": 421}, "measured": ["Measured at an unlisted temperature: a = 5.507 Å, b = 5.939 Å, c = 12.165 Å, α = 88.96°, β = 76.98° and γ = 66.04° (Eaton et al., Journal of the American Chemical Society, 1999; COD 4116372). The relaxed volume is 7.6% smaller. In the measured cell, the relaxed fractional coordinates put every atom but H within 0.15 Å of its measured place, and every H within 0.30 Å. A measured place of H is often rough, above all where it was found with X-rays, which hardly see H and put it too near the atom that it is bonded to.", "Measured: volume 8.83 Å³/atom (293 K, diffraction)."], "structure": {"cell": {"a": 5.32, "b": 5.711, "c": 12.046, "alpha": 87.65, "beta": 76.59, "gamma": 66.63}, "sites": [["C", "2i", 0.0449, -0.0028, 0.3273], ["C", "2i", 0.0569, 0.3657, 0.2664], ["C", "2i", 0.0344, 0.7352, 0.6146], ["C", "2i", 0.0697, 0.0514, 0.1], ["C", "2i", 0.1071, 0.7518, 0.9538], ["C", "2i", 0.1363, 0.0993, 0.2067], ["C", "2i", 0.1771, 0.8023, 0.0516], ["C", "2i", 0.2723, 0.1766, 0.4026], ["C", "2i", 0.3515, 0.9086, 0.3441], ["C", "2i", 0.3644, 0.2757, 0.2833], ["C", "2i", 0.4435, 0.0081, 0.2251], ["H", "2i", 0.0608, 0.4508, 0.7646], ["H", "2i", 0.084, 0.1142, 0.6566], ["H", "2i", 0.1902, 0.5568, 0.9186], ["H", "2i", 0.2266, 0.6338, 0.5498], ["H", "2i", 0.314, 0.6458, 0.0921], ["H", "2i", 0.3272, 0.2085, 0.4806], ["H", "2i", 0.3679, 0.093, 0.8413], ["H", "2i", 0.4696, 0.7254, 0.3752], ["H", "2i", 0.4939, 0.3864, 0.2652]], "relaxed_in": "r²SCAN+rVV10", "before_relaxation": {"source": "a measured one from the Crystallography Open Database", "space_group": "P-1", "cell": {"a": 5.507, "b": 5.939, "c": 12.165, "alpha": 88.96, "beta": 76.98, "gamma": 66.04}, "sites": [["C", "2i", 0.0389, 0.0089, 0.3242], ["C", "2i", 0.0447, 0.3619, 0.2676], ["C", "2i", 0.0449, 0.7329, 0.616], ["C", "2i", 0.0636, 0.0535, 0.0997], ["C", "2i", 0.103, 0.7601, 0.9545], ["C", "2i", 0.127, 0.1044, 0.207], ["C", "2i", 0.1666, 0.8139, 0.0517], ["C", "2i", 0.248, 0.1841, 0.4016], ["C", "2i", 0.3322, 0.9252, 0.342], ["C", "2i", 0.3369, 0.2777, 0.2869], ["C", "2i", 0.4193, 0.0199, 0.2273], ["H", "2i", 0.0595, 0.4788, 0.759], ["H", "2i", 0.07, 0.089, 0.6619], ["H", "2i", 0.1744, 0.5966, 0.9249], ["H", "2i", 0.2144, 0.6427, 0.5586], ["H", "2i", 0.2798, 0.6858, 0.086], ["H", "2i", 0.292, 0.2137, 0.4722], ["H", "2i", 0.4103, 0.0701, 0.8297], ["H", "2i", 0.4375, 0.7666, 0.3688], ["H", "2i", 0.4468, 0.3747, 0.2734]]}}, "notes_on_the_results": {"notes": ["DFT reaches this structure both by itself and after a learned potential has taken the relaxation's first steps. No distortion of lower symmetry was looked for, except any that an order of spins or orbitals brings, so the crystal may be unstable against one.", "Its volume ends 8% smaller than in the measured structure from which it began. The calculation leaves out thermal and zero-point expansion.", "The strongest bonds, judged by their lengths, form separate C₂₂H₁₈ groups, and the shortest contact between those is H–H at 2.31 Å. Between atoms other than H it is C–C at 3.42 Å.", "No moments survive from a start with parallel spins.", "The band gap is indirect, from Γ to the zone-boundary point k = (0, 0, 0.5). At their nearest, the two edges' k-points lie 0.27 Å⁻¹ apart. The least direct gap lies at the zone-boundary point k = (0, 0, 0.5). Here k is in the reciprocal axes of the conventional cell."]}, "run_times": {"relaxation_and_ground_state": ["The learned potential PET-MAD, first guess at the structure, which DFT may not use (40 atoms): 24 s on 4 vCPUs (AMD EPYC).", "r²SCAN+rVV10 single point, 2 runs (40 atoms, 32 k-points, spin-polarised): 8 to 9 s each on 16 vCPUs (AMD EPYC).", "r²SCAN+rVV10 relaxation, 5 runs (40 atoms): from 8 s (32 k-points, 2 steps) to 22 s (32 k-points, 12 steps) on 16 vCPUs (AMD EPYC), summing to 67 s.", "r²SCAN+rVV10 single point with band energies, 3 runs (40 atoms, 32 k-points): from 8 s (bands at 52 k-points) to 31 s (bands at 134 k-points) on 16 vCPUs (AMD EPYC), summing to 47 s.", "Together these used 37 vCPU-minutes."]}}